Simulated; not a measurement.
{"formula": "Sc2Cr3Si4", "space_group": "P4_12_12", "property": "surface energy and work function", "of": {"face": "(1 1 0)", "termination": "Sc4CrSi4, with 2 Si at 0.34 Å beneath it as cut"}, "method": {"name": "r²SCAN on a slab", "program": "dft", "known_error": "In our r²SCAN tests on four faces of Fe and Ni, work functions were 0.25 to 1.0 eV too low, and Fe's mean surface energy matched measurement; other magnets' are untested."}, "notes": ["The slab was started in the crystal's magnetic order, and no other was tried at the face.", "The surface stress is rough: in our test on one face of a metal, it went from 0.8 to 1.9 N/m with the mesh and the thickness.", "The moments are sizes, for each element's outermost atoms, however deep those lie. Each is within a sphere whose radius is about 0.4 of its atom's shortest bond, so a change in that bond at the face changes the value by that alone.", "The cut breaks 17.7 Sc–Si (2.70 to 2.76 Å), 10.6 Cr–Si (2.47 to 2.51 Å), 7.1 Sc–Cr (3.02 to 3.06 Å), 3.5 Cr–Cr (2.91 Å), 3.5 Sc–Sc (3.41 Å) and 3.5 Si–Si (2.45 Å) bonds per nm², for the two new faces together.", "The slab is bare and stoichiometric. A learned potential (PET-OMat) chose its cut and starting positions, from which r²SCAN relaxed it. A reconstruction may have been missed, and no other thickness was tried.", "The remaining notes are on the crystal's structure and ground state.", "r²SCAN can give a metal moments that are too large, or that the real one lacks, and can choose the wrong order."], "caution": "Some of these results are doubtful; see the notes after them.", "values": {"surface_energy_J_per_m2": 1.73, "work_function_eV": 4.12, "tensile_surface_stress_averaged_over_directions_N_per_m": 1.2, "outer_atoms_move_out_from_slab_middle_A": {"Si": 0.08, "Sc": 0.02, "Cr": -0.09}, "moment_within_spheres_of_topmost_atoms_μB": {"Cr": 3.13}, "their_moment_within_spheres_in_the_crystal_μB": {"Cr": 2.23}}, "structure": {"cell": {"a": 6.527, "c": 12.246}, "sites": [["Sc", "8b", 0.0046, 0.3368, 0.2195], ["Cr", "4a", 0.1651, 0.1651, 0], ["Cr", "8b", 0.0006, 0.1746, 0.6189], ["Si", "8b", 0.0294, 0.2841, 0.8106], ["Si", "8b", 0.123, 0.7981, 0.9304]], "relaxed_in": "r²SCAN", "starting_structure": "a calculated one from the Open Quantum Materials Database", "slab": {"atoms": 108, "thickness_A": 13.8, "surface_cell": {"a": 9.23, "b": 12.25, "gamma": 90.0}}}, "ground_state": {"method": "r²SCAN", "program": "dft", "energy_above_hull_meV_per_atom": 0, "magnetic_order": "antiferromagnetic"}, "notes_on_the_results": {"notes": ["Those differ slightly, which adds to the error of any difference between the runs, and can by itself fail a check."]}, "run_times": {"this_property": ["The learned potential PET-OMat, first guess at the structure, which DFT may not use (36 atoms): 8 s on 4 vCPUs (AMD EPYC).", "The learned potential PET-OMat, screening and relaxations of candidate slabs, 4 runs: from 61 s (at most 96 atoms, 1 face) to 5.3 min (at most 157 atoms, 9 faces) on 16 vCPUs (AMD EPYC), summing to 11 min.", "r²SCAN relaxation in a fixed cell, 4 runs (spin-polarised, cell with vacuum): from 2.6 min (36 atoms, 36 k-points, 5 steps) to 9.0 min (72 atoms, 18 k-points, 6 steps) on 16 vCPUs (AMD EPYC), summing to 19 min.", "r²SCAN single point, 10 runs (spin-polarised): from 3.4 min (36 atoms, 486 k-points) to 10 min (72 atoms, 45 k-points, cell with vacuum) on 16 vCPUs (AMD EPYC), summing to 58 min.", "r²SCAN relaxation in a fixed cell (72 atoms, 18 k-points, spin-polarised, cell with vacuum, 7 steps): 94 min on 16 vCPUs (AMD EPYC).", "Together these used 48 vCPU-hours.", "These runs were for 5 cuts of its faces together."]}}